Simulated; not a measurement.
{"formula": "Ti2Fe4Al3", "space_group": "P-3m1", "property": "magnetic ordering temperature, exchange couplings and magnons", "method": {"name": "r²SCAN linear response, with a classical Monte Carlo", "program": "The DFT code and UppASD 6.0.2"}, "notes": ["The spins are turned slightly, with all the electrons free to relax, and the energy is mapped on E = −Σ J e·e over pairs of unit vectors, so a positive J favours parallel spins.", "The model leaves out anisotropy, which can hold a collinear order against a small gain.", "The Curie–Weiss temperature is much rougher than an ordering temperature, and can have the wrong sign where couplings compete.", "A coupling's neighbours are the number of such pairs that an atom of its first site has, on average.", "An element's sites are numbered as they come in the structure.", "The remaining notes are on the crystal's structure and ground state.", "r²SCAN puts the magnetic metals Cr, Fe and Co too low in energy beside many of their compounds, so one that has been made can seem unstable, most of all where that element is among its competing phases.", "r²SCAN can give a metal moments that are too large, or that the real one lacks, and can choose the wrong order."], "caution": "Some of these results are doubtful; see the notes after them.", "structure": {"cell": {"a": 4.134, "c": 7.643}, "sites": [["Ti", "2d", "1/3", "2/3", 0.2102], ["Fe", "2c", 0, 0, 0.3454], ["Fe", "2d", "1/3", "2/3", 0.8931], ["Al", "1a", 0, 0, 0], ["Al", "2d", "1/3", "2/3", 0.5742]], "relaxed_in": "r²SCAN", "starting_structure": "a calculated one from the Alexandria database"}, "values": {"curie_temperature_K": null, "mean_field_temperature_K": null, "curie_weiss_temperature_K": -208, "model_keeps_the_order": false, "magnon_bandwidth_meV": null, "mean_spins_by_hirshfeld_partitioning_μB": {"Fe1": 1.27, "Fe2": 0.59}, "chief_couplings": [{"pair": "Fe1–Fe1", "distance_Å": 2.36, "neighbours": 1, "spins": "parallel", "J_meV": 52.8}, {"pair": "Fe1–Fe1", "distance_Å": 4.13, "neighbours": 6, "spins": "parallel", "J_meV": 2.2}, {"pair": "Fe1–Fe1", "distance_Å": 4.76, "neighbours": 6, "spins": "parallel", "J_meV": -7.9}, {"pair": "Fe1–Fe1", "distance_Å": 5.28, "neighbours": 1, "spins": "parallel", "J_meV": -10.6}, {"pair": "Fe2–Fe2", "distance_Å": 2.89, "neighbours": 3, "spins": "parallel", "J_meV": -4.6}, {"pair": "Fe2–Fe2", "distance_Å": 4.13, "neighbours": 6, "spins": "parallel", "J_meV": 0.01}, {"pair": "Fe1–Fe2", "distance_Å": 3.0, "neighbours": 3, "spins": "opposed", "J_meV": -7.1}, {"pair": "Fe1–Fe2", "distance_Å": 4.2, "neighbours": 3, "spins": "opposed", "J_meV": -2.4}, {"pair": "Fe1–Fe2", "distance_Å": 5.11, "neighbours": 3, "spins": "opposed", "J_meV": -4.6}]}, "ground_state": {"method": "r²SCAN", "program": "dft", "energy_above_hull_meV_per_atom": 22, "magnetic_order": "ferrimagnetic", "kind_of_order_is_decided_in_this_method": false}, "notes_on_the_results": {"notes": ["In this calculation it is a metal. The moment on Ti (0.11 μB) counts as induced, and not as a spin. Induced moments are by Hirshfeld's partitioning. The spins of Fe1 and Fe2 are given the atoms' own moments, by Hirshfeld's partitioning, since the DFT code's figure for the moment that turns with each is much smaller, or of the other sign. The magnons depend on that choice, and are rough.", "All of one atom's couplings add up to: Fe1 +47.5, Fe2 +39.0 meV. In such a sum each counts as positive where it favours this order. The model fades them out between 12 and 24 Å, and each sum is of the faded ones, though the chief couplings are given whole. Couplings that aren't listed change these sums markedly. In the model, parallel spins lie 57 meV per spin above this order, with the structure held.", "Cooled in UppASD, the model ends in a spiral or canted state, 4.7 meV per spin below this order. That gain is 18.0% of the cooled state's energy. In that state the Fe1–Fe1 pairs at 2.36 Å that are parallel in this order have a mean cosine of +0.25, and the Fe1–Fe1 pairs at 4.76 Å that are parallel in this order have a mean cosine of −0.69.", "In a classical Monte Carlo (UppASD) the cooled state orders at 64 K, against 295 K in mean field. Since that state isn't the collinear order that was calculated, neither of its temperatures is given as a value. Couplings from small turns may not hold so far from the calculated order, so they suggest only that turning some spins would lower it. Pairs with the small moments of Fe2 carry 50% of the couplings. Such moments change their size as they turn, which the model leaves out, so the temperatures are rough. In a ferrimagnet the Curie–Weiss temperature describes only the susceptibility far above the transition, and says little about the transition itself.", "The response is on a k-mesh of 972 points, with a smearing of 0.1 eV.", "A metal's distant couplings converge slowly. In our test on 142 metals of up to 16 atoms, by the force theorem, a k-mesh 1.5 times as fine, with the couplings faded out by 36 Å, changed the mean-field temperature by a median 1%. It changed those stiffnesses and magnon speeds that we would give as values by a median 3%, and one in ten by over 14%, and it reversed the order's stability against small turns in 9 of the metals.", "The remaining notes are on the crystal's structure and ground state.", "The magnetic order is undecided, since the lowest states are too close to rank with confidence."]}, "run_times": {"this_property": ["r²SCAN single point (9 atoms, 196 k-points, spin-polarised, light settings): 13 s on 4 vCPUs (AMD EPYC).", "r²SCAN single point with exchange couplings (9 atoms, 972 k-points, spin-polarised): 14 min on 8 vCPUs (Intel Xeon).", "UppASD, classical Heisenberg Monte Carlo temperature scan with the model's ground state (4 spins and 4,101 couplings per cell, supercells of some thousands of spins): 8.5 min on 4 vCPUs (AMD EPYC).", "Together these used 2.5 vCPU-hours."]}}